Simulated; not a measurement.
{"step": "CHCHCHCCH* → CHCHCH* + CHC*", "face": "RuAl(100)", "about": "Part of a network of reactions for the thermal atomic layer deposition of RuAl on itself. The slab was cut from the crystal at rev-vdW-DF2's lattice (a = 2.993 Å), and is 8.8 Å thick, with its lowest 57% of atoms held and Al outermost. In rev-vdW-DF2 it had the lowest surface energy of 8 endings of 5 low-index faces that aren't polar, each in its smallest cell, at chemical potentials midway between those of the film's equilibria with its two neighbouring solids. In rev-vdW-DF2's tests of this slab with Cl, CO and an adatom, a finer k-mesh than the energies' moved an energy of adsorption by up to 0.02 eV (0.9%), a wider cell (where the site was the same) by 0.02 eV (0.9%), and more held layers by 0.02 eV (1.2%), where the percentages are of those energies' mean size.", "method": "Plane-wave PAW DFT in our DFT code. rev-vdW-DF2 made the structures and vibrations, from starts that learned potentials proposed, and r²SCAN+rVV10, optB88-vdW and RPBE are single points on those structures. optB88-vdW is close kin to rev-vdW-DF2, so their agreement shows little, and RPBE has no dispersion, so it binds large fragments too weakly. A star marks what is adsorbed. Each fragment is alone in its cell on a clean face, where a film that grows is crowded and rough. Energies are electronic, with no zero-point energy unless they say so. The slab is Al48Ru36, with its lowest 48 atoms held, in a cell of 1.07 nm² by 25 Å, with a dipole correction. Its k-mesh is 2×2 shifted for structures and 3×3 for energies, which are extrapolated from a Gaussian smearing of 0.2 eV. Each energy had a search for lower electronic states. rev-vdW-DF2's also tested for a magnet, and the other methods have spin only where it found one. Wavenumbers are with the slab held still, so by the reduced mass the stretch of a bond to one of its atoms is too low, by up to about half where that atom is much the lighter. Reactants and products are each at their lowest found, and apart, from runs that aren't among those timed here. Atoms count as bonded within 1.22 times the sum of their covalent radii plus 0.1 Å, and hollows of different stacking aren't told apart.", "search": "The learned potential PET-MAD began 18 scans and 40 guesses with the bonds half made, and refined the lowest, which it also tried at 24 other places. Another learned potential climbed from 32 copies of the lowest tops. DFT tried 4 of the lowest paths, and a lower one may exist. Moves between sites and conformers are taken to be faster than the step. One calculator jumped between all these structures, which is the likely cause of any warning on its trajectory's energy.", "known_errors": ["Against 15 barriers of small molecules on Ru, Rh, Ir and NiAl, derived from measurements (three are those of functionals that match molecular beams, one of them RPBE), the mean absolute error was 0.41 eV (46% of the mean size) in rev-vdW-DF2, 0.50 (55%) in r²SCAN+rVV10, 0.35 (39%) in optB88-vdW and 0.16 (18%) in RPBE. On average rev-vdW-DF2 put the 7 from the gas 0.56 eV (77%) too low, the 5 splittings on the surface 0.29 eV (31%) too low and the 3 recombinations 0.28 eV (22%) too high. In rev-vdW-DF2, 29 differences between them of over 0.2 eV (0.87 on average) were 58% off, and 86% had the right sign. So rev-vdW-DF2 missed our pass mark (0.2 eV and 25%, with differences under 50% off and 85% right in sign). RPBE met it. Trends between faces are barely tested. No measured case had a halogen, a precursor or a large ligand, or was on Mo or a silicide.", "A random 162 steps were searched again on PET-MAD alone, about three times as hard and from another seed. In rev-vdW-DF2 its top was over 0.1 eV lower (about 14% of a typical barrier) in 24, and that much higher in 11. Only 10 of the lower ones were converged saddles that lead to the products, and those were at most 0.5 eV lower.", "As a test of the program alone, VASP made r²SCAN+rVV10 single points on the same structures for 1099 steps of smaller fragments without spin. Its barriers differed from our DFT code's by a mean 0.004 eV (0.6% of their mean size), and by at most 0.03."], "outcome": "The top is a saddle that was converged on DFT's forces, with a negative curvature along its mode. DFT relaxations from its two sides gave the structures before and after it. Those could stop at 0.05 eV/Å, so either may be a shelf and no true minimum.", "top_above_the_reactants_eV": {"rev-vdW-DF2": 1.45, "r²SCAN+rVV10": 1.58, "optB88-vdW": 1.42, "RPBE": 1.36, "range": "0.22 eV, 15% of their mean size (0.16 eV without RPBE)"}, "reaction_energy_eV": {"rev-vdW-DF2": 0.59, "r²SCAN+rVV10": 0.75, "optB88-vdW": 0.51, "RPBE": 0.44, "range": "0.31 eV, 54% of their mean size (0.24 eV without RPBE)", "signs": "agree"}, "rates": {"about": "By transition-state theory, at kT/h over the highest in free energy of the top and the two sides, with no tunnelling, diffusion or count of equivalent paths. Where two fragments meet, a constant is per site, and is to be multiplied by both coverages. The adsorbate's atoms vibrate harmonically on a rigid slab, with imaginary modes and those under 50 cm⁻¹ raised to that, which understates the entropy of what is loosely bound.", "°C": [200, 300, 400], "forward": {"rev-vdW-DF2_zero_point_change_to_the_top_eV": -0.09, "rev-vdW-DF2_prefactor_over_the_top_at_300_°C_per_s": "2.4e+13", "log10_rate_constant_per_s": {"rev-vdW-DF2": [-1.1, 1.5, 3.3], "r²SCAN+rVV10": [-2.5, 0.4, 2.4], "optB88-vdW": [-0.9, 1.7, 3.5], "RPBE": [-0.3, 2.2, 4.0], "range": [2.2, 1.8, 1.6], "range_without_RPBE": [1.6, 1.3, 1.1]}}, "backward": {"rev-vdW-DF2_zero_point_change_to_the_top_eV": -0.02, "rev-vdW-DF2_prefactor_over_the_top_at_300_°C_per_s": "4.8e+12", "log10_rate_constant_per_s": {"rev-vdW-DF2": [3.8, 5.3, 6.5], "r²SCAN+rVV10": [4.1, 5.6, 6.7], "optB88-vdW": [3.2, 4.8, 6.0], "RPBE": [3.0, 4.7, 5.9], "range": [1.1, 0.9, 0.8], "range_without_RPBE": [0.9, 0.8, 0.7]}}}, "in_rev-vdW-DF2": {"apart": {"CHCHCHCCH*": "C to 2 Al and 1 Ru; C to 2 Al (×2); C to 1 Al", "CHCHCH*": "C to 2 Al (×2)", "CHC*": "C to 4 Al and 1 Ru; C to 1 Al"}, "along_the_path": {"before": {"eV_against_the_top_on_the_structures_mesh": -0.81, "parting_C3–C4_Å": 1.53, "bonded": "C to 2 Al; C to 3 Al and 1 Ru; C to 1 Al (×2)"}, "top": {"eV_against_the_top_on_the_structures_mesh": 0.0, "parting_C3–C4_Å": 2.29, "bonded": "C to 2 Al (×2); C to 4 Al and 1 Ru; C to 1 Al"}, "after": {"eV_against_the_top_on_the_structures_mesh": -0.67, "parting_C3–C4_Å": 3.52, "bonded": "C to 2 Al (×3); C to 3 Al and 1 Ru"}}, "at_the_top": {"bonds_to_the_slab_Å": {"C1–Al(s)": [2.07, 2.51], "C3–Ru(s)": [2.01], "C3–Al(s)": [2.24, 2.3, 2.33, 2.47], "C4–Al(s)": [1.98], "C8–Al(s)": [2.03, 2.15]}, "own_bonds_Å": {"C1–H2": 1.09, "C1–C3": 1.34, "C4–H5": 1.1, "C4–C6": 1.39, "C6–H7": 1.1, "C6–C8": 1.44, "C8–H9": 1.1}, "bader_charge_e": -3.32, "bader_charges_e": {"C1": -0.69, "H2": 0.07, "C3": -0.83, "C4": -0.68, "H5": -0.01, "C6": -0.04, "H7": -0.0, "C8": -1.12, "H9": -0.02}, "work_function_eV": {"clean": 3.36, "with_it": 3.74}, "d_band_centre_of_the_bonded_atoms_when_clean_eV": -1.24, "largest_move_of_a_slab_atom_Å": 0.28, "wavenumbers_cm-1": "266i 127 180 218 264 321 374 392 442 448 453 626 658 704 714 888 926 998 1071 1200 1258 1389 1400 2916 2941 2984 3073", "structure_Å": "C1 0.00 0.00 1.76; H2 0.03 0.11 2.85; C3 1.00 -0.22 0.90; C4 2.95 -0.49 2.08; H5 3.00 0.29 2.85; C6 2.91 -1.80 2.53; H7 3.07 -1.95 3.61; C8 2.58 -2.97 1.76; H9 2.30 -3.83 2.38; Al(s) -1.18 -0.67 0.20; Al(s) 0.48 1.80 0.09; Ru(s) 1.02 -0.35 -1.11; Al(s) 1.45 -2.53 0.14; Al(s) 3.17 0.08 0.19; Al(s) 3.75 -3.88 0.20"}}, "run_times": ["a search for a fragment's poses with the learned potential PET-MAD (93 atoms): 577 s on 16 vCPUs (AMD EPYC).", "a search for a step's saddles with the learned potential PET-MAD (93 atoms): 1,129 s on 16 vCPUs (AMD EPYC).", "rev-vdW-DF2 search for a saddle and its ends in our DFT code, with the learned potential PET-MAD choosing the steps, 2 runs (93 atoms): 548 to 982 s each on 16 vCPUs (AMD EPYC).", "rev-vdW-DF2 relaxation of a slab in our DFT code (84 atoms): 28 s on 16 vCPUs (AMD EPYC).", "rev-vdW-DF2 single point on a slab in our DFT code, with a search for lower electronic states, 3 runs (84 to 93 atoms): 19 to 300 s each on 16 vCPUs (AMD EPYC).", "r²SCAN+rVV10 single point on a slab in our DFT code, with a search for lower electronic states, 2 runs (84 to 93 atoms): 89 to 167 s each on 16 vCPUs (AMD EPYC).", "optB88-vdW single point on a slab in our DFT code, with a search for lower electronic states, 2 runs (84 to 93 atoms): 42 to 52 s each on 16 vCPUs (AMD EPYC).", "RPBE single point on a slab in our DFT code, with a search for lower electronic states, 2 runs (84 to 93 atoms): 21 to 43 s each on 16 vCPUs (AMD EPYC).", "searches for saddles and their ends with a learned potential, and not DFT (93 atoms): 27 s on one shared H100.", "rev-vdW-DF2 force constants of an adsorbate by finite differences in our DFT code, 2 runs (93 atoms): 332 to 451 s each on 16 vCPUs (AMD EPYC)."]}